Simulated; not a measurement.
{"formula": "YFePt6", "space_group": "P4/mmm", "property": "orbital make-up of the electronic states", "method": {"name": "r²SCAN, with Löwdin's projections of the states", "program": "our DFT code", "known_error": "In our tests on 61 crystals, our DFT code and VASP agreed within 0.05 eV on a centre and 1 point on a share nine times in ten, but another choice of orbitals often changes a share by 10 to 60% of itself, and typically moves a centre by 0.1 eV, or by 0.3 for an early metal's d and 0.7 for a metal's p."}, "notes": ["Our DFT code projects the states on free atoms' orbitals, made orthogonal by Löwdin's method, and our own script averages over energy, so counts and shares are approximate.", "A shell's centre is the mean energy of the middle 80% of its filled states, over all its element's atoms, and its marks are the means around their 10% and 90% points. Its count includes its share of the bonds, so a formally empty shell has one too.", "Energies are from the Fermi level, and states are counted down to −12 eV, or −17 for Y 4d. A shell may have gaps between its marks, so its centre is a mean and needn't be a level. Weight in a distant band can pull a mark far out, and the centre too.", "Densities of states are of both spins, and are converged to about 5%, except beside narrow peaks and in dips. Those at the Fermi level are averaged over about 0.1 eV, so beside a steep edge they take in its tail.", "The rest of the states lies in shells that aren't named, such as most elements' outer s, or in no orbital, as between the atoms. Most metals' empty p shells aren't projected on, so their neighbours' counts and shares take in part of that weight.", "The d shell of Y is wide enough to take in part of the neighbours' states, so its weight in the filled states and at the Fermi level can be too high.", "These states are calculated without spin–orbit coupling, which would split Pt 5d.", "The remaining notes are on the crystal's structure and ground state.", "r²SCAN puts the magnetic metals Cr, Fe and Co too low in energy beside many of their compounds, so one that has been made can seem unstable, most of all where that element is among its competing phases.", "r²SCAN can give a metal moments that are too large, or that the real one lacks, and can choose the wrong order."], "structure": {"cell": {"a": 4.007, "c": 7.956}, "sites": [["Y", "1a", 0, 0, 0], ["Fe", "1b", 0, 0, 0.5], ["Pt", "1c", 0.5, 0.5, 0], ["Pt", "1d", 0.5, 0.5, 0.5], ["Pt", "4i", 0, 0.5, 0.2678]], "relaxed_in": "r²SCAN", "starting_structure": "a calculated one from the Alexandria database"}, "values": {"filled_shells": {"Y 4d": {"electrons_per_atom": 2.2, "centre_eV": -3.42, "lower_mark_eV": -6.0, "upper_mark_eV": -0.8}, "Fe 3d": {"electrons_per_atom": 6.3, "centre_eV": -4.3, "lower_mark_eV": -6.1, "upper_mark_eV": -1.5}, "Pt 5d": {"electrons_per_atom": 9.0, "centre_eV": -3.35, "lower_mark_eV": -5.7, "upper_mark_eV": -1.1}}, "states_at_the_fermi_level_per_eV_per_atom": 0.61, "mean_states_per_eV_per_atom_in_ranges_from_the_fermi_level": {"−1.5 to 0 eV": 0.84, "−0.3 to 0 eV": 0.69, "0 to 0.3 eV": 0.51, "0 to 1.5 eV": 0.57}, "shares_at_the_fermi_level_percent": {"Pt 5d": 79, "Fe 3d": 5, "Y 4d": 4, "the rest": 12}, "states_at_the_fermi_level_per_eV_per_atom_of_its_element": {"Y 4d": 0.21, "Fe 3d": 0.25, "Pt 5d": 0.65}}, "ground_state": {"method": "r²SCAN", "program": "our DFT code", "energy_above_hull_meV_per_atom": 20, "magnetic_order": "ferromagnetic"}, "notes_on_the_results": {"notes": ["Within 1.5 eV of the Fermi level the density of states, per eV and atom and averaged over about 0.1 eV, is highest (1.33) at +0.75 eV. It stays above half of that from +0.58 to +0.93 eV. Within 1.5 eV of the Fermi level it is lowest (0.21) at the upper end of that range."]}, "run_times": {"this_property": ["Our DFT code, r²SCAN single point with density of states (8 atoms, 405 k-points, 2,304-point k-mesh for the density of states, spin-polarised): 30 s on 16 vCPUs (AMD EPYC)."]}}